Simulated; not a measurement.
{"formula": "Pd15Ga4Bi", "space_group": "P4/mmm", "property": "Bader charges", "method": {"name": "r²SCAN, with Bader's analysis of the density", "program": "our DFT code", "known_error": "In our tests on over 100 crystals, our DFT code's and VASP's mean charges of an element differed by 0.01 e in the median, and by about 0.3 e at most, in perchlorates, where our DFT code's match a calculation with all the electrons."}, "notes": ["Sites are numbered by element in the order of the structure's list, and are given only where an element's atoms differ by 0.05 e or more.", "A Bader charge is not an oxidation state: in a salt it's usually smaller, and in an alloy it also counts how the atoms share the space.", "Our own script averages the atoms' charges, and gives any maximum of the density on a bond between two like atoms of a non-metal or metalloid to those atoms.", "Electrons between the atoms, as in an electride, count as an atom's unless the density has a maximum there.", "The values leave out spin–orbit coupling."], "values": {"mean_charges_e": {"Pd": -0.23, "Ga": 0.69, "Bi": 0.73}, "charges_of_unlike_sites_e": {"Pd1": -0.27, "Pd2": -0.24, "Pd3": -0.21, "Pd4": -0.21, "Pd5": -0.23, "Pd6": -0.25}, "mean_basin_volumes_Å3": {"Pd": 15.8, "Ga": 12.0, "Bi": 18.1}}, "structure": {"cell": {"a": 3.955, "c": 19.39}, "sites": [["Pd", "1a", 0, 0, 0], ["Pd", "2e", 0, 0.5, 0.5], ["Pd", "2g", 0, 0, 0.2073], ["Pd", "2g", 0, 0, 0.4028], ["Pd", "4i", 0, 0.5, 0.1103], ["Pd", "4i", 0, 0.5, 0.3055], ["Ga", "2h", 0.5, 0.5, 0.21], ["Ga", "2h", 0.5, 0.5, 0.4028], ["Bi", "1c", 0.5, 0.5, 0]], "relaxed_in": "r²SCAN", "starting_structure": "a calculated one from the Alexandria database"}, "ground_state": {"method": "r²SCAN", "program": "our DFT code", "energy_above_hull_meV_per_atom": 48, "magnetic_order": "none"}, "run_times": {"this_property": ["Our DFT code, r²SCAN single point with Bader charges (20 atoms, 864 k-points): 32 s on 16 vCPUs (Intel Xeon)."]}}